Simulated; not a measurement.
{"formula": "Sr6ZrO8", "space_group": "Fm-3m", "property": "band gap under pressure", "method": {"name": "r²SCAN, from cells of slightly less and more volume with the shape and atoms relaxed, at 0 K", "program": "dft", "known_error": "In our tests of r²SCAN on nine mostly stiff crystals without moments, the gap's dE/d ln V was on average 1.0 eV from the measured one and its dE/dP 7 meV per GPa, though a soft crystal's error per GPa can be many times that."}, "notes": ["The remaining notes are on the crystal's structure and ground state.", "The gap in r²SCAN is typically 20 to 30% too narrow, by our tests."], "caution": "Some of these results are doubtful; see the notes after them.", "structure": {"cell": {"a": 10.145}, "sites": [["Sr", "24d", 0, 0.25, 0.25], ["Zr", "4a", 0, 0, 0], ["O", "8c", 0.25, 0.25, 0.25], ["O", "24e", 0.211, 0, 0]], "relaxed_in": "r²SCAN", "starting_structure": "a calculated one from the Alexandria database"}, "values": {"gap_slope_with_pressure_meV_per_GPa": null, "gap_slope_with_log_volume_eV": null, "least_direct_gap_slope_with_log_volume_eV": null, "hydrostatic_bulk_modulus_GPa": 92.9}, "ground_state": {"method": "r²SCAN", "program": "dft", "energy_above_hull_meV_per_atom": 19, "band_gap_eV": 4.33, "magnetic_order": "none"}, "notes_on_the_results": {"notes": ["With 2% less and more volume (steps of 0.02 in ln V), and the shape and atoms relaxed, the pressure changes by +1.94 and −1.77 GPa, which is a bulk modulus of 92.9 GPa.", "The r²SCAN gap changes by +74 meV when squeezed and by −124 meV when stretched. Those make no single slope. The squeezed side alone gives a dE/d ln V of −3.69 eV and the stretched side −6.22, and neither counts as a result.", "The least direct gap changes by +77 meV when squeezed and by −126 meV when stretched. Those make no single slope. The squeezed side alone gives a dE/d ln V of −3.83 eV and the stretched side −6.29, and neither counts as a result."]}, "run_times": {"this_property": ["r²SCAN relaxation in a fixed cell, 3 runs (15 atoms, 6×6×6 k-mesh): from 5 s (1 step) to 6 s (3 steps) on 16 vCPUs (AMD EPYC), summing to 17 s.", "r²SCAN single point with band energies, 3 runs (15 atoms, 4×4×4 k-mesh, bands at 8 k-points): 4 to 8 s each on 4 vCPUs, summing to 19 s.", "Together these used 5.8 vCPU-minutes."]}}